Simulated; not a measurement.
{"formula": "Ca2B5O9Cl·H2O", "space_group": "P1", "property": "Pockels effect", "method": {"name": "r²SCAN perturbation theory for χ⁽²⁾, the Raman tensors, the Born charges and the vibrations at Γ, in a clamped cell at 0 K and at low optical frequency", "program": "The DFT code, with our own scripts for combining those by Veithen, Gonze and Ghosez's formula", "known_error": "In our tests on ten bulk crystals with gaps over 1.5 eV in r²SCAN, a main entry was typically 16% from the measured one and 0.6 to 1.3 times it, but three or four times off against films of AlN and GaN, and other entries were rougher."}, "notes": ["r is in Voigt's notation, with x along a and y in the plane of a and b. Symmetry gives the entries that aren't listed, and all change sign in the inverted crystal.", "Each largest value is over all polarisations of the light and directions of the field. The field's sense, which isn't given, is the one that makes r positive, and its parts' signs follow that.", "A field E changes the refractive index n by −n³rE/2.", "The groups that contain hydrogen are held in one orientation here. In a real crystal such groups often turn or are disordered, which can average their share of the effect away.", "The electrons' and the ions' parts are given for the six largest entries only.", "The remaining notes are on the crystal's structure and ground state.", "The gap in r²SCAN is typically 20 to 30% too narrow, by our tests."], "structure": {"cell": {"a": 6.272, "b": 6.464, "c": 6.563, "alpha": 74.04, "beta": 61.78, "gamma": 61.38}, "sites": [["Ca", "1a", 0, 0, 0], ["Ca", "1a", 0.1036, 0.5505, 0.5541], ["H", "1a", 0.6847, 0.5184, 1.0169], ["H", "1a", 0.9235, 0.4782, 0.0678], ["B", "1a", 0.0353, 0.0987, 0.5284], ["B", "1a", 0.3916, 0.997, 0.1326], ["B", "1a", 0.5037, 0.8779, 0.463], ["B", "1a", 0.6225, 0.4296, 0.5481], ["B", "1a", 0.6338, 0.0219, 0.6832], ["O", "1a", 0.1344, 0.0335, 0.2903], ["O", "1a", 0.2446, 0.0572, 0.5883], ["O", "1a", 0.4299, 0.9968, 0.9114], ["O", "1a", 0.469, 0.6551, 0.4997], ["O", "1a", 0.5208, 0.2694, 0.5897], ["O", "1a", 0.5857, 0.9441, 0.205], ["O", "1a", 0.7011, 0.8544, 0.5295], ["O", "1a", 0.8682, 0.3576, 0.5415], ["O", "1a", 0.8796, 0.969, 0.7006], ["O", "1a", 0.8769, 0.4339, 0.9694], ["Cl", "1a", 0.2901, 0.5296, 0.0806]], "relaxed_in": "r²SCAN", "starting_structure": "a measured one from the Crystallography Open Database"}, "values": {"largest_r_pm_per_V": 3.58, "largest_n3r_pm_per_V": 16.4, "largest_n3r_over_the_permittivity_along_the_field_pm_per_V": 1.97, "of_the_largest_r": {"light_polarised": "at θ = 48° from z and φ = 146° from x", "field": "at θ = 65° from z and φ = 164° from x", "electrons_part_pm_per_V": 0.53, "ions_part_pm_per_V": 3.05, "clamped_permittivity_along_the_field": 8.63, "vibrations_that_give_most": [{"frequency_cm-1": 123, "part_pm_per_V": 0.78, "kinetic_energy": "54% on Cl and 28% on O"}, {"frequency_cm-1": 89, "part_pm_per_V": 0.63, "kinetic_energy": "54% on O, 20% on Ca and 13% on H"}, {"frequency_cm-1": 162, "part_pm_per_V": 0.49, "kinetic_energy": "55% on Ca and 35% on O"}]}, "of_the_largest_n3r_over_the_permittivity": {"light_polarised": "at θ = 51° from z and φ = 144° from x", "field": "at θ = 57° from z and φ = 149° from x", "refractive_index": 1.66, "r_pm_per_V": 3.46, "electrons_part_pm_per_V": 0.55, "ions_part_pm_per_V": 2.91, "clamped_permittivity_along_the_field": 8.04, "vibrations_that_give_most": [{"frequency_cm-1": 123, "part_pm_per_V": 0.67, "kinetic_energy": "54% on Cl and 28% on O"}, {"frequency_cm-1": 162, "part_pm_per_V": 0.46, "kinetic_energy": "55% on Ca and 35% on O"}]}, "r_pm_per_V": {"r51": -2.57, "r61": -1.56, "r13": -1.16, "r42": -0.91, "r11": -0.87, "r23": -0.82, "r53": 0.82, "r31": 0.8, "r22": -0.7, "r21": -0.52, "r41": 0.48, "r63": 0.43, "r32": -0.41, "r43": -0.22, "r33": 0.22, "r12": 0.17, "r62": 0.12, "r52": 0.1}, "electrons_parts_pm_per_V": {"r51": -0.42, "r61": 0.16, "r13": -0.4, "r42": -0.18, "r11": -0.34, "r23": -0.17}, "ions_parts_pm_per_V": {"r51": -2.15, "r61": -1.72, "r13": -0.76, "r42": -0.73, "r11": -0.53, "r23": -0.65}, "refractive_indices_for_light_polarised": {"at θ = 42° from z and φ = 79° from x": 1.637, "at θ = 48° from z and φ = −104° from x": 1.647, "at θ = 88° from z and φ = −13° from x": 1.684}}, "ground_state": {"method": "r²SCAN", "program": "dft", "energy_above_hull_meV_per_atom": 0, "magnetic_order": "none"}, "notes_on_the_results": {"notes": ["The electrons' response keeps r²SCAN's own gap, which is about 5.8 eV on its k-mesh, though a mesh can miss the band edges. The cell is clamped, as above its acoustic resonances, so the part that a piezoelectric strain adds is left out.", "An assumed error of 0.06 eV/Å² in the force constants could change the largest r by about 0.49 pm/V.", "The product n³r is largest for about the same light and field as r.", "With the force constants stiffer by an assumed error of 0.06 eV/Å², the r in the largest n³r over the permittivity would be about 3.13 pm/V. With them as much softer, it could change far more."]}, "run_times": {"this_property": ["r²SCAN DFPT Raman tensors and χ⁽²⁾ with their ground state (20 atoms, 3×3×3 k-mesh, further k-points of its own for the field's response): 71 s on 16 vCPUs (Intel Xeon).", "r²SCAN DFPT Γ-point phonons, permittivity and Born charges with their ground state (20 atoms, 4×4×4 k-mesh, further k-points of its own for the field's response): 59 s on 16 vCPUs (AMD EPYC).", "Together these used 35 vCPU-minutes."]}}